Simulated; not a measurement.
{"formula": "Ba2MgBi2", "space_group": "Cmc2_1", "property": "point defect", "of": {"defect": "Li on Mg's site"}, "method": {"name": "r²SCAN+rVV10 supercell at one k-point, searched from several starting structures in PBEsol, corrected for its size, and set against HSE06's band edges", "program": "VASP 6.6.1, with our DFT code for the band edges and the permittivity, and pydefect 0.10.1 for the correction", "known_error": "Twenty-four acceptors' levels were 0.26 eV from measured ones on average, and mostly too deep; formation energies were 0.5 eV off for Schottky and Frenkel pairs, nearly all in halides, and a like calculation of neutral oxygen vacancies was 0.8 eV off."}, "notes": ["Charges from +1 to −1 were calculated, in a supercell of 50 atoms whose images lie 12.9 Å apart. There, at one mean-value k-point, away from Γ, VASP relaxed nine defect structures with PBEsol, and then, with r²SCAN+rVV10, the best at each charge that the defect held. A relaxation stops, often at its first step in the second functional, once it is predicted to gain under 4 meV more in the first or 8 meV in the second, and that gain is counted. One that runs out of steps may have up to 50 meV left. The size correction (after Kumagai and Oba) uses a static permittivity of 16.1 to 16.4 by axis.", "Only the nearest neighbours are listed, so longer bonds may be left out.", "The remaining notes are on the crystal's structure and ground state.", "The ground state's two gaps alone don't show whether spin–orbit coupling has inverted the bands.", "Without spin–orbit coupling, the gap in r²SCAN+rVV10 of a compound of Pb, Bi or Po can be far wider than the real one, as it is in PbTe and Bi₂Te₃.", "With spin–orbit coupling a gap in r²SCAN+rVV10 is usually too narrow, unless the bands are inverted, so it needn't be nearer the real one than the gap without."], "caution": "Some of these results are doubtful; see the notes after them.", "structure": {"cell": {"a": 4.996, "b": 18.659, "c": 8.538}, "sites": [["Ba", "4a", 0, 0.0325, 0], ["Ba", "4a", 0, 0.205, 0.3254], ["Mg", "4a", 0, 0.4076, 0.148], ["Bi", "4a", 0, 0.1686, 0.7278], ["Bi", "4a", 0, 0.4372, 0.7929]], "relaxed_in": "r²SCAN+rVV10", "starting_structure": "a calculated one from the Open Quantum Materials Database"}, "values": {"host_band_gap_eV": 0.95, "stable_charges": [0, -1], "transition_levels": [{"charges": "0/-1", "above_valence_band_eV": 0.02, "below_conduction_band_eV": 0.93, "kind": "shallow acceptor"}], "formation_energy_with_fermi_level_at_valence_band_top_eV": {"0": 0.7, "-1": 0.72}, "formation_energy_with_fermi_level_in_mid_gap_eV": 0.24, "growth_for_these_energies": {"favours_the_defect": "most", "chemical_potentials_from_elements_at_0_K_eV": {"Li": -0.87, "Mg": -0.66}, "in_equilibrium_with": ["solid LiBaBi (structure by analogy)", "solid Ba₅Bi₄ (structure by analogy)", "solid Li₃Ba₂MgBi₄ from Alexandria"]}}, "ground_state": {"method": "r²SCAN+rVV10", "program": "our DFT code", "energy_above_hull_meV_per_atom": 0, "magnetic_order": "none"}, "notes_on_the_results": {"notes": ["Aligned by the mean electrostatic potential, HSE06's valence-band top lies 0.16 eV below r²SCAN+rVV10's, and its conduction-band bottom level with r²SCAN+rVV10's, whose gap is 0.79 eV with the supercell's settings. These values leave out spin–orbit coupling, which narrows the ground state's gap by 0.42 eV. Unless it is said below, a deep level stays put while those edges move, so its depth changes by that edge's shift.", "The level (0/−1) is shallow: no deeper state of its hole was found by a search that began in PBEsol, and a hydrogen-like model with a calculated band mass of 0.38 free-electron masses binds it by roughly 0.02 eV.", "At a charge of −1, it has 4 Bi at 2.94 to 3.24 Å and 1 Ba at 3.58 Å, where Mg had 4 Bi at 2.95 to 3.15 Å and 1 Ba at 3.64 Å.", "With the Fermi level at the valence-band top, the formation energy is 0.99 eV at a charge of +1. By these runs that charge is never stable, and in a larger cell the defect may not keep it.", "With the Fermi level less than 0.24 eV below the conduction-band bottom its energy is below zero, so it would form until it had pushed the Fermi level back.", "Another form of this crystal is 3 meV per atom lower, so this one may be unstable to a distortion that this supercell can't hold."]}, "run_times": {"this_property": ["Our DFT code, r²SCAN single point, 2 runs (10 atoms): 17 s (24 k-points) and 34 s (144 k-points) on 4 vCPUs (AMD EPYC).", "Our DFT code, r²SCAN single point with band energies (10 atoms, 60 k-points, bands at 102 k-points): 25 s on 16 vCPUs (AMD EPYC).", "Our DFT code, r²SCAN single point with band energies (10 atoms, 60 k-points, bands at 11 k-points): 23 s on 4 vCPUs (AMD EPYC).", "Our DFT code, HSE06 single point with band energies (10 atoms, 48 k-points, bands at 2 k-points): 2.0 min on 32 vCPUs (AMD EPYC).", "Our DFT code, r²SCAN single point with band energies (10 atoms, 48 k-points, bands at 4 k-points): 14 s on 4 vCPUs (Intel Xeon).", "Our DFT code, r²SCAN DFPT Γ-point phonons, permittivity and Born charges with their ground state (10 atoms, 60 k-points, 540-point k-mesh for the density and further k-points of its own for the field's response): 3.2 min on 16 vCPUs (AMD EPYC).", "pydefect, finite-size charge corrections, 10 runs: 2 to 3 s each on 4 vCPUs (AMD EPYC), summing to 24 s.", "Its runs, timed or not, include those on the perfect crystal, and any on an element, but not those behind its hull of competing phases."]}}